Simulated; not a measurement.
{"material": "PbHf₀.₇₅Ti₀.₂₅O₃/Ca₀.₅Pb₀.₅Sn₀.₅Ti₀.₅O₃ on Ca₀.₅Pb₀.₅Sn₀.₅Ti₀.₅O₃(001)", "family": "junctions of perovskite oxides", "design": {"substrate": "Ca0.5Pb0.5Sn0.5Ti0.5O3", "face": "001", "first": "PbHf0.75Ti0.25O3", "second": "Ca0.5Pb0.5Sn0.5Ti0.5O3"}, "junction": "PbHf₀.₇₅Ti₀.₂₅O₃/Ca₀.₅Pb₀.₅Sn₀.₅Ti₀.₅O₃ on Ca₀.₅Pb₀.₅Sn₀.₅Ti₀.₅O₃(001)", "structure": "perovskite", "substrate": "Ca₀.₅Pb₀.₅Sn₀.₅Ti₀.₅O₃", "face": "(001)", "method": {"program": "dft", "version": "0.2.0 for most permittivities and relaxations of superlattices", "settings": "PAW at 520 eV. Each layer is relaxed in r²SCAN as a strained bulk crystal. Its band edges are those of a dielectric-dependent hybrid, which is PBE0 with its share of exact exchange set once to the inverse of the layer's electronic permittivity in r²SCAN. r²SCAN adds the shifts from a finer k-mesh and from spin–orbit coupling. The potentials at the atoms of an r²SCAN superlattice line up the two layers, whose middles are held while the interfaces relax, and the barriers are the mean of its two interfaces'."}, "check_against_measurements": {"summary": "The barrier for holes was compared with five measured junctions (Schafranek et al., 2011; Treske et al., 2015; Baniecki et al., 2017; Kim et al., 2019; Hoffmann et al., 2026), which are too few for a verdict. Two of the five are photoemission values that their authors think 0.3 and 0.4 eV too small, and two more junctions were left out since laboratories disagree. Its mean error was 0.58 eV in a value, more than the measured values' mean size of 0.34 eV, and 0.43 eV in a change between two junctions, which beats predicting no change (0.73 eV) only through one of the five. Two barriers calculated as 1.1 eV were measured as 0.16 and 0.30 eV, and one calculated as −0.54 eV as 0.15 eV. HSE06, which hadn't been chosen beforehand, did better on the same five, with 0.37 eV in a value and 0.16 eV in a change. The barrier for electrons did worse than predicting no change, with a mean error of 1.2 eV on six junctions, whose values were derived from valence offsets and gaps, or from tunnelling fits that their authors call underestimates (Kim et al., 2017 and 2019; Cho et al., 2021). Alloys and the gaps are unchecked.", "properties": {"barrier for holes": {"bar": "missed, with too few cases, an error in a change of 0.43 eV, against a bar of 0.35 and 0.73 for predicting no change, and an error in a value of 0.58 eV, against a bar of 0.17", "least_change_taken_as_resolved": "0.75 eV"}}, "failed": {"barrier for electrons": "an error in a change of 0.83 eV, against a bar of 0.13 and 0.27 for predicting no change"}}, "warnings": "An alloy is one small ordered cell, the interfaces are undoped, and the atoms don't vibrate. Whether a layer could be grown, or would relax its strain, separate or take another structure, is untested. Each bulk layer keeps a centre of inversion, so a ferroelectric is calculated unpolarised. The superlattice's free planes can polarise. In five junctions with a titanate, barring their moves in the plane changed the r²SCAN line-up by up to 0.05 eV. Relaxed in the DFT code's r²SCAN, eleven alloys' lattice constants lay from 0.1% below to 0.8% above the interpolated ones, so an alloy's strains can be out by that much. Two B cations in equal amounts are in rock-salt order, whose gap may be far from a random alloy's. The layers share an AO plane at one interface and a BO₂ plane at the other, and the barriers are the mean of the two. Those planes leave no charge even where the cations' valences differ, so any electron gas is left out.", "definitions": "The barrier for electrons is the second layer's conduction edge less the first's, and that for holes is the first's valence edge less the second's. Of the four methods, the last is the result, and the only one that the check against measurements speaks of. The substrate only sets the lattice in the plane. Strain is positive under tension, against a lattice that in an alloy is interpolated linearly between calculated ones.", "barriers_from_the_first_layer_into_the_second_eV": {"r²SCAN": {"electrons": 0.128, "holes": -0.282}, "HSE06": {"electrons": 0.39, "holes": -0.26}, "dielectric-dependent hybrid": {"electrons": 0.418, "holes": -0.15}, "that hybrid with spin–orbit coupling": {"electrons": 0.728, "holes": -0.169}}, "calculated_alignment": "staggered (type II)", "layers": [{"material": "PbHf₀.₇₅Ti₀.₂₅O₃", "is_an_ordered_model_of_an_alloy": true, "strains_along_the_cell_vectors_in_the_plane_percent": [-2.99, -2.99], "principal_strains_in_the_plane_percent": [-2.99, -2.99], "strain_along_the_growth_percent": 2.98, "mean_bonds_A": {"Hf–O": 2.067, "Ti–O": 1.973}, "mean_B_O_B_angles_degrees": {"in the plane": 157.5, "across the plane": 171.0}, "electronic_permittivity_r2scan": 6.24, "share_of_exact_exchange": 0.16, "orbitals_of_the_edges_r2scan": {"valence": {"O 2p": 0.745, "Pb 6s": 0.245}, "conduction": {"O 2s": 0.15, "O 2p": 0.032, "Hf 5s": 0.009, "Hf 5d": 0.036, "Ti 3d": 0.025, "Pb 6p": 0.743}}, "gap_eV": {"r²SCAN": 2.582, "HSE06": 3.12, "dielectric-dependent hybrid": 3.186, "that hybrid with spin–orbit coupling": 2.854}, "structure_before_relaxing_A": {"symbols": ["O", "O", "O", "O", "O", "O", "O", "O", "O", "O", "O", "O", "Hf", "Hf", "Hf", "Ti", "Pb", "Pb", "Pb", "Pb"], "cell": [[5.579, 0.0, 0.0], [0.0, 5.579, 0.0], [0.0, 0.0, 8.283548]], "positions": [[1.255275, 1.534225, -0.207067], [4.044775, 1.255275, 0.207067], [1.534225, 4.323725, -0.207067], [4.323725, 4.044775, 0.207067], [0.278979, 0.0, 2.070887], [2.510521, 2.7895, 2.070887], [1.534225, 1.255275, 4.348841], [4.323725, 1.534225, 3.934707], [1.255275, 4.044775, 4.348841], [4.044775, 4.323725, 3.934707], [-0.278979, 0.0, 6.212661], [3.068479, 2.7895, 6.212661], [0.0, 0.0, 0.0], [2.7895, 2.7895, 0.0], [0.0, 0.0, 4.141774], [2.7895, 2.7895, 4.141774], [2.7895, 0.0, 2.070887], [0.0, 2.7895, 2.070887], [2.7895, 0.0, 6.212661], [0.0, 2.7895, 6.212661]]}, "structure_after_relaxing_A": {"symbols": ["O", "O", "O", "O", "O", "O", "O", "O", "O", "O", "O", "O", "Hf", "Hf", "Hf", "Ti", "Pb", "Pb", "Pb", "Pb"], "cell": [[5.579, 0.0, 0.0], [0.0, 5.579, 0.0], [0.017113, -0.04619, 8.376015]], "positions": [[1.055625, 1.705534, 8.25329], [3.822003, 1.033247, 0.003272], [1.774109, 4.499563, 8.372743], [4.540487, 3.827276, 0.122724], [0.120392, 0.101221, 2.098933], [2.673375, 2.659242, 2.137554], [1.628153, 1.234419, 4.311442], [4.335202, 1.600965, 4.176879], [1.260911, 3.931845, 4.199136], [3.96796, 4.298391, 4.064572], [5.47572, -0.147411, 6.277081], [2.922737, 2.873568, 6.238461], [-0.0, 0.0, -0.0], [2.7895, 2.7895, -0.0], [0.008556, -0.023095, 4.188007], [2.798056, 2.766405, 4.188007], [2.772368, 0.044466, 2.131693], [0.050945, 2.754832, 2.154452], [2.823745, -0.090656, 6.244322], [-0.033832, 2.777978, 6.221563]]}}, {"material": "Ca₀.₅Pb₀.₅Sn₀.₅Ti₀.₅O₃", "is_an_ordered_model_of_an_alloy": true, "strains_along_the_cell_vectors_in_the_plane_percent": [0.0, 0.0], "principal_strains_in_the_plane_percent": [0.0, 0.0], "strain_along_the_growth_percent": 0.14, "mean_bonds_A": {"Sn–O": 2.059, "Ti–O": 1.968}, "mean_B_O_B_angles_degrees": {"in the plane": 157.5, "across the plane": 156.7}, "electronic_permittivity_r2scan": 5.42, "share_of_exact_exchange": 0.185, "orbitals_of_the_edges_r2scan": {"valence": {"O 2p": 0.701, "Pb 6s": 0.29}, "conduction": {"O 2s": 0.092, "O 2p": 0.068, "Sn 5s": 0.142, "Ti 3d": 0.656, "Pb 6p": 0.038}}, "gap_eV": {"r²SCAN": 2.428, "HSE06": 3.25, "dielectric-dependent hybrid": 3.454, "that hybrid with spin–orbit coupling": 3.414}, "structure_before_relaxing_A": {"symbols": ["O", "O", "O", "O", "O", "O", "O", "O", "O", "O", "O", "O", "Sn", "Ti", "Ti", "Sn", "Ca", "Pb", "Ca", "Pb"], "cell": [[5.579, 0.0, 0.0], [0.0, 5.579, 0.0], [0.0, 0.0, 7.89]], "positions": [[1.255275, 1.534225, -0.197247], [4.044775, 1.255275, 0.197247], [1.534225, 4.323725, -0.197247], [4.323725, 4.044775, 0.197247], [0.278954, 0.0, 1.9725], [2.510546, 2.7895, 1.9725], [1.255275, 1.534225, 4.142247], [4.044775, 1.255275, 3.747753], [1.534225, 4.323725, 4.142247], [4.323725, 4.044775, 3.747753], [-0.278954, 0.0, 5.9175], [3.068454, 2.7895, 5.9175], [0.0, 0.0, 0.0], [2.7895, 2.7895, 0.0], [0.0, 0.0, 3.945], [2.7895, 2.7895, 3.945], [2.7895, 0.0, 1.9725], [0.0, 2.7895, 1.9725], [2.7895, 0.0, 5.9175], [0.0, 2.7895, 5.9175]]}, "structure_after_relaxing_A": {"symbols": ["O", "O", "O", "O", "O", "O", "O", "O", "O", "O", "O", "O", "Sn", "Ti", "Ti", "Sn", "Ca", "Pb", "Ca", "Pb"], "cell": [[5.579, 0.0, 0.0], [0.0, 5.579, 0.0], [-0.029785, -0.038693, 7.901162]], "positions": [[1.243395, 1.545717, 7.660964], [3.927743, 1.201577, 0.330144], [1.621472, 4.338731, 7.571018], [4.30582, 3.994591, 0.240198], [0.431073, -0.037881, 2.022956], [2.451925, 2.959961, 1.927185], [1.193653, 1.489183, 4.208823], [3.990889, 1.138809, 3.611749], [1.558325, 4.401499, 4.289413], [4.355562, 4.051124, 3.692339], [5.118142, -0.000811, 5.878206], [3.09729, 2.580346, 5.973977], [-0.0, 0.0, 0.0], [2.7895, 2.7895, -0.0], [-0.014893, -0.019346, 3.950581], [2.774607, 2.770154, 3.950581], [2.812119, -0.191177, 1.965579], [-0.053889, 2.677173, 1.974408], [2.737096, 0.152484, 5.935583], [0.024104, 2.863134, 5.926754]]}}], "superlattice": {"thicknesses_A": {"Ca₀.₅Pb₀.₅Sn₀.₅Ti₀.₅O₃": 21.7, "PbHf₀.₇₅Ti₀.₂₅O₃": 27.2}, "atoms_held": [1, 3, 6, 8, 11, 14, 17, 20, 23, 26, 29, 31, 34, 36, 39, 42, 45, 48, 51, 53, 56, 59, 63, 66, 70, 73, 76, 79, 82, 85, 89, 92, 95, 98, 102, 105, 108, 111, 115, 118], "structure_before_relaxing_A": {"symbols": ["O", "O", "O", "O", "O", "O", "O", "O", "O", "O", "O", "O", "O", "O", "O", "O", "O", "O", "O", "O", "O", "O", "O", "O", "O", "O", "O", "O", "O", "O", "O", "O", "O", "Sn", "Sn", "Sn", "Ti", "Ti", "Ti", "Ti", "Ti", "Sn", "Sn", "Sn", "Ca", "Ca", "Ca", "Pb", "Pb", "Pb", "Ca", "Ca", "Pb", "Pb", "Pb", "O", "O", "O", "O", "O", "O", "O", "O", "O", "O", "O", "O", "O", "O", "O", "O", "O", "O", "O", "O", "O", "O", "O", "O", "O", "O", "O", "O", "O", "O", "O", "O", "O", "O", "O", "O", "O", "O", "O", "Hf", "Hf", "Hf", "Hf", "Hf", "Hf", "Hf", "Hf", "Hf", "Hf", "Ti", "Ti", "Ti", "Pb", "Pb", "Pb", "Pb", "Pb", "Pb", "Pb", "Pb", "Pb", "Pb", "Pb", "Pb", "Pb"], "cell": [[5.579, 0.0, 0.0], [0.0, 5.579, 0.0], [-0.026292, -0.256523, 48.950244]], "positions": [[1.246889, 1.327886, 48.710046], [1.243395, 1.545717, 7.660964], [1.21361, 1.507024, 15.562126], [3.897958, 1.162884, 8.231306], [3.868173, 1.124191, 16.132468], [1.624966, 4.120901, 48.6201], [1.621472, 4.338731, 7.571018], [1.591687, 4.300038, 15.47218], [4.276035, 3.955898, 8.14136], [4.24625, 3.917205, 16.042522], [0.431073, 5.541119, 2.022956], [0.401288, 5.502426, 9.924118], [0.371503, 5.463733, 17.82528], [2.451925, 2.959961, 1.927185], [2.42214, 2.921268, 9.828347], [2.392355, 2.882575, 17.729509], [1.193653, 1.489183, 4.208823], [1.163868, 1.45049, 12.109985], [1.134083, 1.411797, 20.011147], [3.990889, 1.138809, 3.611749], [3.961104, 1.100116, 11.512911], [3.931319, 1.061423, 19.414073], [1.558325, 4.401499, 4.289413], [1.52854, 4.362806, 12.190575], [1.498755, 4.324113, 20.091737], [4.355562, 4.051124, 3.692339], [4.325777, 4.012431, 11.593501], [4.295992, 3.973738, 19.494663], [5.118142, -0.000811, 5.878206], [5.088357, -0.039504, 13.779368], [3.09729, 2.580346, 5.973977], [3.067505, 2.541653, 13.875139], [3.03772, 2.50296, 21.776301], [0.0, -0.0, -0.0], [5.549215, -0.038693, 7.901162], [5.51943, -0.077386, 15.802324], [2.759715, 2.750807, 7.901162], [2.72993, 2.712114, 15.802324], [5.564107, -0.019346, 3.950581], [5.534322, -0.058039, 11.851743], [5.504537, -0.096732, 19.752905], [2.774607, 2.770154, 3.950581], [2.744822, 2.731461, 11.851743], [2.715037, 2.692768, 19.752905], [2.812119, 5.387823, 1.965579], [2.782334, 5.34913, 9.866741], [2.752549, 5.310437, 17.767903], [5.525111, 2.677173, 1.974408], [5.495326, 2.63848, 9.87557], [5.465541, 2.599787, 17.776732], [2.737096, 0.152484, 5.935583], [2.707311, 0.113791, 13.836745], [0.024104, 2.863134, 5.926754], [-0.005681, 2.824441, 13.827916], [5.543534, 2.785748, 21.729078], [0.960882, 1.633771, 23.699474], [0.977995, 1.587581, 32.075489], [0.995108, 1.541391, 40.451504], [3.744373, 0.915294, 23.825471], [3.761486, 0.869104, 32.201486], [3.778599, 0.822914, 40.577501], [3.822003, 1.033247, 0.003272], [1.679366, 4.4278, 23.818927], [1.696479, 4.38161, 32.194942], [1.713592, 4.33542, 40.570957], [4.462857, 3.709323, 23.944923], [4.47997, 3.663133, 32.320938], [4.497083, 3.616943, 40.696953], [4.540487, 3.827276, 0.122724], [0.042762, -0.016732, 25.921132], [0.059875, -0.062922, 34.297147], [0.076988, -0.109112, 42.673162], [2.595745, 2.541289, 25.959753], [2.612858, 2.495099, 34.335768], [2.629971, 2.448909, 42.711783], [1.550523, 1.116466, 28.133641], [1.567636, 1.070276, 36.509656], [1.584749, 1.024086, 44.885671], [4.257572, 1.483012, 27.999078], [4.274685, 1.436822, 36.375093], [4.291798, 1.390632, 44.751108], [1.183281, 3.813892, 28.021335], [1.200394, 3.767702, 36.39735], [1.217507, 3.721512, 44.773365], [3.89033, 4.180438, 27.886771], [3.907443, 4.134248, 36.262786], [3.924556, 4.088058, 44.638801], [5.380977, 5.359826, 21.723265], [5.39809, 5.313636, 30.09928], [5.415203, 5.267446, 38.475295], [5.432316, 5.221256, 46.85131], [2.845107, 2.755615, 30.06066], [2.86222, 2.709425, 38.436675], [2.879333, 2.663235, 46.81269], [5.50137, -0.117953, 23.822199], [5.518483, -0.164143, 32.198214], [5.535596, -0.210333, 40.574229], [2.71187, 2.671547, 23.822199], [2.728983, 2.625357, 32.198214], [2.746096, 2.579167, 40.574229], [2.7895, 2.7895, 0.0], [5.509926, -0.141048, 28.010206], [5.527039, -0.187238, 36.386221], [5.544152, -0.233428, 44.762236], [2.720426, 2.648452, 28.010206], [2.737539, 2.602262, 36.386221], [2.754652, 2.556072, 44.762236], [2.694738, -0.073487, 25.953892], [2.711851, -0.119677, 34.329907], [2.728964, -0.165867, 42.705922], [5.552315, 2.636879, 25.976651], [-0.009572, 2.590689, 34.352666], [0.007541, 2.544499, 42.728681], [2.729002, 5.416581, 21.690506], [2.746115, 5.370391, 30.066521], [2.763228, 5.324201, 38.442536], [2.780341, 5.278011, 46.818551], [5.467538, 2.660025, 30.043762], [5.484651, 2.613835, 38.419777], [5.501764, 2.567645, 46.795792]]}, "structure_after_relaxing_A": {"symbols": ["O", "O", "O", "O", "O", "O", "O", "O", "O", "O", "O", "O", "O", "O", "O", "O", "O", "O", "O", "O", "O", "O", "O", "O", "O", "O", "O", "O", "O", "O", "O", "O", "O", "Sn", "Sn", "Sn", "Ti", "Ti", "Ti", "Ti", "Ti", "Sn", "Sn", "Sn", "Ca", "Ca", "Ca", "Pb", "Pb", "Pb", "Ca", "Ca", "Pb", "Pb", "Pb", "O", "O", "O", "O", "O", "O", "O", "O", "O", "O", "O", "O", "O", "O", "O", "O", "O", "O", "O", "O", "O", "O", "O", "O", "O", "O", "O", "O", "O", "O", "O", "O", "O", "O", "O", "O", "O", "O", "O", "Hf", "Hf", "Hf", "Hf", "Hf", "Hf", "Hf", "Hf", "Hf", "Hf", "Ti", "Ti", "Ti", "Pb", "Pb", "Pb", "Pb", "Pb", "Pb", "Pb", "Pb", "Pb", "Pb", "Pb", "Pb", "Pb"], "cell": [[5.579, 0.0, 0.0], [0.0, 5.579, 0.0], [-0.026292, -0.256523, 48.950244]], "positions": [[1.022779, 1.4219, 48.71164], [1.243395, 1.545717, 7.660964], [1.204446, 1.514473, 15.558791], [3.897958, 1.162884, 8.231306], [3.862915, 1.116572, 16.119434], [1.669641, 4.235343, 48.716243], [1.621472, 4.338731, 7.571018], [1.595458, 4.305762, 15.474508], [4.276035, 3.955898, 8.14136], [4.247084, 3.916581, 16.035057], [0.368964, 5.543648, 2.024412], [0.401288, 5.502426, 9.924118], [0.355951, 5.473366, 17.799093], [2.478224, 2.964969, 1.959577], [2.42214, 2.921268, 9.828347], [2.408236, 2.859766, 17.711088], [1.180544, 1.497225, 4.191082], [1.163868, 1.45049, 12.109985], [1.120359, 1.413608, 19.936843], [3.967477, 1.126244, 3.646272], [3.961104, 1.100116, 11.512911], [3.952795, 1.074671, 19.431663], [1.566842, 4.418818, 4.281972], [1.52854, 4.362806, 12.190575], [1.427357, 4.255452, 19.944626], [4.360294, 4.044849, 3.733138], [4.325777, 4.012431, 11.593501], [4.248491, 4.01091, 19.517455], [5.120343, 0.005716, 5.887185], [5.088357, -0.039504, 13.779368], [3.094108, 2.578283, 5.98349], [3.067505, 2.541653, 13.875139], [2.973692, 2.652315, 21.790504], [-0.012249, -0.022834, -0.030789], [5.549215, -0.038693, 7.901162], [5.517111, -0.076015, 15.78602], [2.759715, 2.750807, 7.901162], [2.735044, 2.708532, 15.796293], [5.533667, -0.018713, 3.958039], [5.534322, -0.058039, 11.851743], [5.542411, -0.114744, 19.70782], [2.771789, 2.773992, 3.971407], [2.744822, 2.731461, 11.851743], [2.715609, 2.668227, 19.736593], [2.738758, 5.393663, 2.043604], [2.782334, 5.34913, 9.866741], [2.759384, 5.299518, 17.748576], [5.549278, 2.666055, 1.976683], [5.495326, 2.63848, 9.87557], [5.481826, 2.60502, 17.781842], [2.734195, 0.153719, 5.94099], [2.707311, 0.113791, 13.836745], [0.021943, 2.863784, 5.928772], [-0.005681, 2.824441, 13.827916], [5.515732, 2.738563, 21.767328], [0.979887, 1.643145, 23.745673], [0.977995, 1.587581, 32.075489], [0.996104, 1.539635, 40.462283], [3.760767, 0.931961, 23.991347], [3.761486, 0.869104, 32.201486], [3.789453, 0.830101, 40.60187], [3.850392, 1.038154, 0.272544], [1.670034, 4.41845, 23.746586], [1.696479, 4.38161, 32.194942], [1.723213, 4.341474, 40.525961], [4.467815, 3.734074, 24.019099], [4.47997, 3.663133, 32.320938], [4.501657, 3.612029, 40.678723], [4.477867, 3.866551, 0.034676], [0.112395, -0.069748, 25.942004], [0.059875, -0.062922, 34.297147], [0.112557, -0.198668, 42.662529], [2.556764, 2.602993, 26.007135], [2.612858, 2.495099, 34.335768], [2.592947, 2.543803, 42.691674], [1.54421, 1.123112, 28.159145], [1.567636, 1.070276, 36.509656], [1.565255, 1.03519, 44.831679], [4.239992, 1.464598, 27.98552], [4.274685, 1.436822, 36.375093], [4.281803, 1.382044, 44.612588], [1.188343, 3.817931, 28.090043], [1.200394, 3.767702, 36.39735], [1.244626, 3.751552, 44.846577], [3.903653, 4.167338, 27.914844], [3.907443, 4.134248, 36.262786], [3.926843, 4.080047, 44.635512], [5.271071, 5.481334, 21.735115], [5.388886, 5.327326, 30.110124], [5.415203, 5.267446, 38.475295], [5.306977, 5.366428, 46.828263], [2.854665, 2.730856, 30.07408], [2.86222, 2.709425, 38.436675], [2.950545, 2.515286, 46.75165], [5.505001, -0.099185, 23.823665], [5.518483, -0.164143, 32.198214], [5.537959, -0.2145, 40.57053], [2.733546, 2.687993, 23.912543], [2.728983, 2.625357, 32.198214], [2.745318, 2.577493, 40.562842], [2.766093, 2.748056, -0.099915], [5.512498, -0.13756, 28.019311], [5.527039, -0.187238, 36.386221], [5.531484, -0.239119, 44.751537], [2.715933, 2.656204, 28.05039], [2.737539, 2.602262, 36.386221], [2.76038, 2.536493, 44.721357], [2.690066, -0.082725, 25.997391], [2.711851, -0.119677, 34.329907], [2.718969, -0.222289, 42.698488], [5.553957, 2.654443, 26.013813], [-0.009572, 2.590689, 34.352666], [0.01351, 2.559462, 42.698761], [2.759683, 5.523493, 21.72731], [2.747938, 5.39064, 30.076472], [2.763228, 5.324201, 38.442536], [2.75521, 5.277245, 46.759204], [5.468255, 2.660886, 30.055505], [5.484651, 2.613835, 38.419777], [5.501438, 2.532165, 46.753681]]}}, "run_times": ["r²SCAN relaxation of a strained layer in the DFT code, 4 runs (20 atoms): 54 to 86 s each on 16 vCPUs (AMD EPYC).", "r²SCAN bands and permittivity of a strained layer in the DFT code, 2 runs (20 atoms): 181 to 223 s each on 16 vCPUs (AMD EPYC, Intel Xeon).", "r²SCAN, HSE06, dielectric-dependent hybrid and spin–orbit levels of a strained layer in the DFT code, 2 runs (20 atoms): 126 to 365 s each on 16 vCPUs (AMD EPYC, Intel Xeon).", "r²SCAN relaxation of the superlattice (120 atoms): 286 s on 16 vCPUs (AMD EPYC)."]}